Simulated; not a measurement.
{"material": "amorphous Ca₀.₈Si₀.₂O₁.₂ on monolayer WSe₂", "family": "amorphous insulators on monolayer channels", "design": {"channel": "WSe2", "host": "Ca", "guest": "Si", "share": 0.2, "nitrogen": 0}, "what": "one periodic stack of amorphous Ca₀.₈Si₀.₂O₁.₂ and monolayer WSe₂, with two interfaces", "formula": "Ca48W12H8O76Se24Si12", "method": "A stack is periodic, with one perfect trigonal prismatic sheet of 12 formula units between the two faces of a film of the insulator. The film was melted and quenched alone by the learned potential PET-MAD, with every mass set to 25 u, and four hydrogens on each face, which extra anions balance (two H₂O in an oxide). Restraints kept it within 21 Å, the anions apart, and each hydrogen on an anion near its face. That potential, with D3's dispersion, laid the sheet on the film and set the stack's height. Then r²SCAN+rVV10 relaxed its atoms for up to about eight steps at Γ, and r²SCAN at one other k-point lined up the sheet and the film's middle by the potentials at their atoms. The insulator's edges are medians over 6 cells of the glass alone, which PET-MAD quenched and r²SCAN relaxed. They are from PBE0 with 1/ε∞ of exact exchange, in one snapshot of PET-MAD's zero-point and 300 K vibrations. The sheet is cut from the 2H crystal, as r²SCAN+rVV10 relaxes that. Its edges are the free sheet's in HSE06, each moved as spin–orbit coupling moves r²SCAN's. The code is our DFT code, but for the crystal, the spin–orbit shifts and the glass's ε∞, which are VASP's.", "check_against_measurements": {"summary": "This method failed its check, against 20 barriers for holes by photoemission on MoS₂ and WS₂ of one or more layers. A change of insulator was 1.31 eV off (root mean square), where 0.5 was allowed and predicting no change gives 1.28. The values were 1.0 eV off, and the worst, one each of TiO₂ and ZnO, 2.5 eV. Three changes of channel on silica were 0.95 eV off, against 0.57. Six conduction edges by internal photoemission were from 0.4 eV too low to 1.4 eV too high. These figures are from before hydrogen was tethered to the anions in the melt. The channel's gap, which the barrier for electrons subtracts, is unchecked, as are the density, the permittivity and the bonds.", "properties": {}}, "caveats": ["The barriers rest on the dipoles of the film's faces, which the potential and the assumed amount of hydrogen set, and the standard errors leave that out. The potential feels no long-range field, and nothing keeps a film unpolarised. So a stack's barriers are for the film's middle, between faces whose own can differ by 2 eV. An insulator that is grown on a sheet may meet it quite differently, and its screening of the sheet's gap isn't included.", "A stack has a gap if r²SCAN gives it over 0.3 eV at its one k-point. The others are averaged in, and the mean is unsound if they are the majority.", "By our own rule, a cell is partly crystallised if its cations' strongest Bragg peak is over half a perfect crystal's. Glassy ones have 0.15 to 0.4 of it, and some lie between.", "The hybrid's gaps of these glasses can miss those of real films by about 2 eV either way. Silica's is 9.9 eV against a measured 8.9 (Afanas'ev and Stesmans, 2000).", "The quick quench leaves defects in some films, such as molecules of water, or silicon with under four anions."], "this_stack": {"electron_barrier_ev": 2.4, "hole_barrier_ev": 1.752, "r2scan_gap_at_one_k_point_ev": 1.436}, "mean_of_all_stacks": {"electron_barrier_ev": 2.798, "hole_barrier_ev": 1.356, "percent_with_a_gap": 100.0}, "partly_crystallised": false, "strongest_bragg_peak_of_the_cations": 0.274, "closest_pair_across_without_hydrogen": {"atoms": "Se–O", "angstrom": 2.99}, "hydrogens_on_no_anion": 0, "oxygens_with_two_or_more_hydrogens": 0, "silicons_with_under_four_anions": 0, "quench_ps": 15.9, "structure_from_learned_potential": {"lattice_angstrom": [[11.424, 0.0, 0.0], [-5.712, 9.894, 0.0], [0.0, 0.0, 26.261]], "sites_fractional": [["W", 0.1595, 0.6665, 0.0609], ["Se", 0.826, 0.332, 0.9963], ["Se", 0.8229, 0.3297, 0.123], ["W", 0.3266, 0.9991, 0.061], ["Se", 0.9924, 0.6663, 0.9977], ["Se", 0.9903, 0.6639, 0.1228], ["W", 0.1599, 0.1671, 0.0612], ["Se", 0.8259, 0.8315, 0.9971], ["Se", 0.824, 0.8314, 0.1242], ["W", 0.3262, 0.4976, 0.0607], ["Se", 0.9929, 0.1654, 0.9973], ["Se", 0.9919, 0.1655, 0.1233], ["W", 0.4922, 0.832, 0.0603], ["Se", 0.1592, 0.4991, 0.9991], ["Se", 0.1583, 0.498, 0.1239], ["W", 0.4922, 0.3318, 0.0602], ["Se", 0.1581, 0.999, 0.9995], ["Se", 0.1593, 0.9993, 0.1244], ["W", 0.6594, 0.6645, 0.0602], ["Se", 0.3253, 0.3316, 0.997], ["Se", 0.3269, 0.3324, 0.1244], ["W", 0.8254, 0.9979, 0.0603], ["Se", 0.4921, 0.6648, 0.9971], ["Se", 0.4926, 0.6644, 0.123], ["W", 0.6583, 0.1647, 0.0595], ["Se", 0.3251, 0.8322, 0.9972], ["Se", 0.3262, 0.8323, 0.1241], ["W", 0.8238, 0.4969, 0.0601], ["Se", 0.4911, 0.1644, 0.9965], ["Se", 0.4936, 0.1659, 0.1238], ["W", 0.9906, 0.8322, 0.0613], ["Se", 0.6589, 0.498, 0.9965], ["Se", 0.6585, 0.4977, 0.1237], ["W", 0.9907, 0.3311, 0.0606], ["Se", 0.659, 0.9974, 0.9967], ["Se", 0.6589, 0.9992, 0.1233], ["O", 0.9404, 0.6036, 0.5739], ["O", 0.1843, 0.1501, 0.5539], ["Ca", 0.5821, 0.7025, 0.3582], ["Si", 0.9965, 0.49, 0.8546], ["Ca", 0.6858, 0.9831, 0.2726], ["O", 0.9702, 0.5952, 0.8843], ["O", 0.7427, 0.755, 0.7177], ["O", 0.9699, 0.6516, 0.4772], ["O", 0.5298, 0.55, 0.466], ["Ca", 0.984, 0.2431, 0.8082], ["O", 0.1144, 0.5203, 0.4472], ["O", 0.5387, 0.4421, 0.5516], ["O", 0.0601, 0.0489, 0.3532], ["Ca", 0.118, 0.1136, 0.2603], ["Ca", 0.9184, 0.2742, 0.6374], ["O", 0.0786, 0.4924, 0.625], ["Ca", 0.1306, 0.7198, 0.4239], ["O", 0.6823, 0.489, 0.8072], ["O", 0.7025, 0.5959, 0.353], ["Ca", 0.9529, 0.321, 0.2785], ["Ca", 0.7605, 0.2745, 0.4556], ["Ca", 0.2954, 0.5581, 0.6233], ["O", 0.0981, 0.8567, 0.5488], ["Si", 0.1555, 0.2695, 0.5756], ["O", 0.6591, 0.0212, 0.451], ["O", 0.7259, 0.8324, 0.4415], ["O", 0.3984, 0.6441, 0.3074], ["Ca", 0.3996, 0.1616, 0.7321], ["Ca", 0.4031, 0.2154, 0.3953], ["Ca", 0.2026, 0.0819, 0.6403], ["Ca", 0.2151, 0.3265, 0.722], ["O", 0.2091, 0.3955, 0.5348], ["O", 0.6687, 0.4199, 0.4728], ["O", 0.9863, 0.8671, 0.7938], ["Ca", 0.7151, 0.0696, 0.5547], ["O", 0.1579, 0.3368, 0.2535], ["Ca", 0.7621, 0.7061, 0.8014], ["Ca", 0.7216, 0.1165, 0.7331], ["O", 0.7505, 0.8884, 0.3281], ["Si", 0.9643, 0.7159, 0.5313], ["O", 0.5875, 0.4342, 0.2675], ["O", 0.3661, 0.7926, 0.8245], ["O", 0.3816, 0.3156, 0.3284], ["Ca", 0.664, 0.2971, 0.8362], ["O", 0.0755, 0.5567, 0.8009], ["O", 0.2775, 0.9622, 0.7807], ["Ca", 0.855, 0.0384, 0.3894], ["O", 0.0891, 0.9041, 0.2606], ["Ca", 0.341, 0.8145, 0.739], ["O", 0.8327, 0.735, 0.5299], ["O", 0.456, 0.9765, 0.5546], ["O", 0.5187, 0.6421, 0.6308], ["O", 0.7371, 0.8982, 0.5756], ["O", 0.1629, 0.0411, 0.4436], ["O", 0.7067, 0.0943, 0.6425], ["Ca", 0.948, 0.9566, 0.5689], ["O", 0.8161, 0.2973, 0.537], ["O", 0.6128, 0.2234, 0.7542], ["Ca", 0.1292, 0.7197, 0.6207], ["O", 0.2762, 0.8957, 0.6686], ["O", 0.9683, 0.2496, 0.4331], ["Ca", 0.511, 0.6325, 0.7214], ["O", 0.6155, 0.0691, 0.8599], ["Ca", 0.1058, 0.8734, 0.7212], ["Ca", 0.6675, 0.8669, 0.6551], ["O", 0.5935, 0.1945, 0.3921], ["O", 0.2799, 0.6975, 0.5523], ["O", 0.2838, 0.5774, 0.7192], ["O", 0.2335, 0.3958, 0.4131], ["Ca", 0.4828, 0.0357, 0.6389], ["O", 0.528, 0.6472, 0.8103], ["Ca", 0.2904, 0.5745, 0.8172], ["O", 0.7472, 0.1696, 0.3209], ["O", 0.2687, 0.9871, 0.3675], ["Si", 0.1221, 0.9718, 0.3873], ["O", 0.0083, 0.8114, 0.3884], ["O", 0.753, 0.4002, 0.3284], ["Ca", 0.1695, 0.2292, 0.4705], ["Ca", 0.4608, 0.4233, 0.8134], ["Ca", 0.9044, 0.8219, 0.3126], ["O", 0.4537, 0.4007, 0.7264], ["Ca", 0.0962, 0.7692, 0.8318], ["Ca", 0.2835, 0.0378, 0.5153], ["O", 0.4974, 0.812, 0.2298], ["O", 0.1211, 0.4675, 0.8807], ["Ca", 0.6852, 0.4312, 0.7265], ["Ca", 0.3392, 0.5703, 0.4714], ["O", 0.2469, 0.7461, 0.263], ["O", 0.1687, 0.1083, 0.7254], ["Ca", 0.057, 0.5092, 0.7162], ["O", 0.3967, 0.2737, 0.4748], ["O", 0.4672, 0.9079, 0.3115], ["O", 0.9914, 0.1877, 0.578], ["O", 0.5548, 0.8897, 0.7243], ["Ca", 0.4794, 0.4027, 0.6352], ["O", 0.4276, 0.2181, 0.8506], ["Si", 0.3867, 0.8356, 0.5233], ["Ca", 0.839, 0.6885, 0.6549], ["Si", 0.0867, 0.3937, 0.41], ["Ca", 0.7288, 0.4232, 0.5674], ["O", 0.423, 0.1862, 0.6457], ["Ca", 0.2689, 0.4313, 0.3256], ["O", 0.9023, 0.1016, 0.2445], ["Ca", 0.3954, 0.9865, 0.8535], ["Ca", 0.4594, 0.9582, 0.3943], ["O", 0.2144, 0.3149, 0.8083], ["Ca", 0.1753, 0.0813, 0.8151], ["O", 0.8744, 0.3378, 0.8463], ["O", 0.5209, 0.1924, 0.3001], ["Ca", 0.5939, 0.874, 0.812], ["Ca", 0.6186, 0.6857, 0.5512], ["O", 0.6966, 0.4717, 0.6448], ["O", 0.9468, 0.4638, 0.2243], ["O", 0.2318, 0.3222, 0.6302], ["Ca", 0.3062, 0.9759, 0.2783], ["O", 0.1943, 0.9557, 0.8834], ["O", 0.8439, 0.6254, 0.2713], ["O", 0.065, 0.4147, 0.351], ["O", 0.512, 0.7998, 0.5078], ["Si", 0.7222, 0.5178, 0.3051], ["O", 0.8188, 0.0332, 0.7907], ["Si", 0.3898, 0.7653, 0.2802], ["O", 0.3435, 0.1885, 0.2408], ["Si", 0.5298, 0.4177, 0.4907], ["Ca", 0.9222, 0.9723, 0.7323], ["O", 0.4796, 0.7734, 0.4136], ["O", 0.9825, 0.9185, 0.65], ["Si", 0.4539, 0.2879, 0.2804], ["Si", 0.6576, 0.2369, 0.3353], ["Ca", 0.7824, 0.6548, 0.4404], ["O", 0.9691, 0.2768, 0.7214], ["Ca", 0.0377, 0.4739, 0.5372], ["O", 0.3242, 0.8638, 0.4711], ["O", 0.9948, 0.6597, 0.6958], ["Si", 0.6032, 0.8592, 0.4536], ["Ca", 0.0427, 0.6929, 0.2354], ["H", 0.8566, 0.449, 0.2203], ["H", 0.4833, 0.7453, 0.2043], ["H", 0.1988, 0.3849, 0.2225], ["H", 0.9182, 0.1217, 0.2086], ["H", 0.1193, 0.4551, 0.9171], ["H", 0.7076, 0.1067, 0.8706], ["H", 0.1581, 0.9457, 0.9171], ["H", 0.3915, 0.2109, 0.8844]]}, "structure_after_r2scan": {"lattice_angstrom": [[11.424, 0.0, 0.0], [-5.712, 9.894, 0.0], [0.0, 0.0, 26.261]], "sites_fractional": [["W", 0.1634, 0.7179, 0.0568], ["Se", 0.8285, 0.3837, 0.9916], ["Se", 0.827, 0.3818, 0.1191], ["W", 0.3288, 0.0502, 0.0569], ["Se", 0.9963, 0.7184, 0.9931], ["Se", 0.9945, 0.7161, 0.1195], ["W", 0.1633, 0.2178, 0.0567], ["Se", 0.8303, 0.8838, 0.9925], ["Se", 0.8275, 0.8829, 0.1204], ["W", 0.3272, 0.5489, 0.0557], ["Se", 0.9957, 0.2169, 0.9929], ["Se", 0.9955, 0.2186, 0.119], ["W", 0.496, 0.884, 0.0563], ["Se", 0.1621, 0.5533, 0.9929], ["Se", 0.1621, 0.5497, 0.1203], ["W", 0.4957, 0.3837, 0.0559], ["Se", 0.1621, 0.0513, 0.9939], ["Se", 0.1629, 0.0515, 0.1209], ["W", 0.6636, 0.7162, 0.0557], ["Se", 0.3284, 0.383, 0.9922], ["Se", 0.33, 0.3843, 0.12], ["W", 0.8281, 0.0492, 0.0563], ["Se", 0.4956, 0.7167, 0.9924], ["Se", 0.4953, 0.7146, 0.1181], ["W", 0.6623, 0.2163, 0.0555], ["Se", 0.3297, 0.8842, 0.9929], ["Se", 0.3302, 0.8844, 0.1206], ["W", 0.8279, 0.5488, 0.0557], ["Se", 0.4945, 0.2158, 0.9923], ["Se", 0.4968, 0.2177, 0.1198], ["W", 0.9956, 0.8849, 0.0572], ["Se", 0.6626, 0.5496, 0.9918], ["Se", 0.6622, 0.5494, 0.1197], ["W", 0.9952, 0.3854, 0.0559], ["Se", 0.6624, 0.0491, 0.9923], ["Se", 0.6624, 0.0506, 0.1199], ["O", 0.953, 0.5721, 0.5605], ["O", 0.1806, 0.1287, 0.5554], ["Ca", 0.5901, 0.718, 0.3544], ["Si", 0.994, 0.4635, 0.8615], ["Ca", 0.7077, 0.9951, 0.2734], ["O", 0.9838, 0.5763, 0.8934], ["O", 0.7371, 0.7346, 0.7205], ["O", 0.951, 0.6718, 0.4696], ["O", 0.514, 0.5249, 0.4719], ["Ca", 0.9788, 0.2229, 0.8119], ["O", 0.0926, 0.4965, 0.4517], ["O", 0.5289, 0.4052, 0.5538], ["O", 0.0759, 0.0534, 0.3519], ["Ca", 0.1307, 0.1243, 0.2624], ["Ca", 0.9131, 0.2436, 0.6411], ["O", 0.0692, 0.4637, 0.6291], ["Ca", 0.1152, 0.6965, 0.4243], ["O", 0.682, 0.4704, 0.8103], ["O", 0.7033, 0.6054, 0.352], ["Ca", 0.9716, 0.3319, 0.2736], ["Ca", 0.7626, 0.2527, 0.4557], ["Ca", 0.2891, 0.5362, 0.6274], ["O", 0.0841, 0.8361, 0.5516], ["Si", 0.157, 0.2508, 0.5766], ["O", 0.6539, 0.0067, 0.4569], ["O", 0.7185, 0.8142, 0.4454], ["O", 0.4037, 0.6532, 0.3049], ["Ca", 0.3977, 0.1447, 0.7371], ["Ca", 0.4543, 0.2502, 0.3935], ["Ca", 0.1958, 0.0582, 0.6419], ["Ca", 0.2098, 0.3021, 0.7246], ["O", 0.2161, 0.379, 0.5364], ["O", 0.6482, 0.393, 0.4674], ["O", 0.9823, 0.841, 0.7958], ["Ca", 0.6973, 0.0465, 0.5561], ["O", 0.1766, 0.3499, 0.2548], ["Ca", 0.7584, 0.6874, 0.804], ["Ca", 0.7154, 0.0934, 0.7358], ["O", 0.7701, 0.9034, 0.3319], ["Si", 0.9551, 0.6966, 0.5302], ["O", 0.5979, 0.4473, 0.2657], ["O", 0.3561, 0.7658, 0.8269], ["O", 0.3942, 0.3339, 0.3288], ["Ca", 0.6605, 0.2755, 0.8372], ["O", 0.0628, 0.5241, 0.8057], ["O", 0.2706, 0.9343, 0.7817], ["Ca", 0.8781, 0.0157, 0.4005], ["O", 0.1049, 0.9169, 0.2575], ["Ca", 0.335, 0.789, 0.7404], ["O", 0.815, 0.6941, 0.545], ["O", 0.4461, 0.955, 0.5566], ["O", 0.5129, 0.6196, 0.634], ["O", 0.7267, 0.8778, 0.5762], ["O", 0.1207, 0.0096, 0.4463], ["O", 0.6989, 0.0699, 0.6454], ["Ca", 0.9381, 0.9363, 0.5699], ["O", 0.8013, 0.2709, 0.5379], ["O", 0.6161, 0.2093, 0.7554], ["Ca", 0.1151, 0.6881, 0.6201], ["O", 0.2661, 0.861, 0.669], ["O", 0.9639, 0.2322, 0.4325], ["Ca", 0.5061, 0.6117, 0.724], ["O", 0.6078, 0.0462, 0.8598], ["Ca", 0.0995, 0.8487, 0.722], ["Ca", 0.663, 0.848, 0.6568], ["O", 0.6191, 0.1849, 0.3866], ["O", 0.2749, 0.6745, 0.5551], ["O", 0.2755, 0.5531, 0.7225], ["O", 0.2287, 0.3906, 0.4152], ["Ca", 0.4726, 0.0111, 0.6414], ["O", 0.5219, 0.6247, 0.8125], ["Ca", 0.2841, 0.5487, 0.8191], ["O", 0.7578, 0.1951, 0.3011], ["O", 0.2992, 0.0251, 0.3752], ["Si", 0.1378, 0.9768, 0.3869], ["O", 0.0491, 0.8158, 0.3745], ["O", 0.7525, 0.4112, 0.3321], ["Ca", 0.1716, 0.2175, 0.47], ["Ca", 0.458, 0.4025, 0.816], ["Ca", 0.9228, 0.8333, 0.3107], ["O", 0.4517, 0.3815, 0.7294], ["Ca", 0.0935, 0.7425, 0.8339], ["Ca", 0.2636, 0.0101, 0.5113], ["O", 0.518, 0.8301, 0.2305], ["O", 0.1189, 0.4336, 0.8829], ["Ca", 0.6868, 0.4182, 0.728], ["Ca", 0.3296, 0.5565, 0.4754], ["O", 0.2654, 0.7678, 0.26], ["O", 0.1632, 0.0834, 0.7277], ["Ca", 0.0473, 0.4852, 0.7187], ["O", 0.3836, 0.2462, 0.4734], ["O", 0.4814, 0.918, 0.3136], ["O", 0.9928, 0.1791, 0.576], ["O", 0.5497, 0.8663, 0.7275], ["Ca", 0.4755, 0.3771, 0.6381], ["O", 0.4208, 0.1909, 0.8471], ["Si", 0.3762, 0.8139, 0.5257], ["Ca", 0.8277, 0.6741, 0.6556], ["Si", 0.079, 0.3807, 0.4113], ["Ca", 0.7308, 0.4112, 0.5679], ["O", 0.4146, 0.1612, 0.6522], ["Ca", 0.276, 0.4421, 0.3293], ["O", 0.9205, 0.1057, 0.2409], ["Ca", 0.3885, 0.9612, 0.8542], ["Ca", 0.4626, 0.9566, 0.3974], ["O", 0.2093, 0.29, 0.8105], ["Ca", 0.167, 0.0539, 0.8163], ["O", 0.8668, 0.3126, 0.8561], ["O", 0.5243, 0.2068, 0.3019], ["Ca", 0.5877, 0.8507, 0.8147], ["Ca", 0.6053, 0.6615, 0.5548], ["O", 0.6953, 0.4544, 0.6454], ["O", 0.9651, 0.4785, 0.2197], ["O", 0.2277, 0.2994, 0.6323], ["Ca", 0.3182, 0.9909, 0.2818], ["O", 0.1898, 0.9317, 0.8861], ["O", 0.8554, 0.633, 0.2721], ["O", 0.0629, 0.4109, 0.3524], ["O", 0.5022, 0.7795, 0.5091], ["Si", 0.729, 0.5286, 0.305], ["O", 0.8142, 0.0111, 0.7948], ["Si", 0.4043, 0.7811, 0.2792], ["O", 0.3525, 0.204, 0.2403], ["Si", 0.5141, 0.3887, 0.4931], ["Ca", 0.9182, 0.9529, 0.7353], ["O", 0.4792, 0.7664, 0.4137], ["O", 0.9709, 0.9037, 0.6518], ["Si", 0.4621, 0.3041, 0.2799], ["Si", 0.6696, 0.2458, 0.3299], ["Ca", 0.7483, 0.6248, 0.4412], ["O", 0.9639, 0.2518, 0.725], ["Ca", 0.028, 0.4266, 0.5412], ["O", 0.3114, 0.8389, 0.4733], ["O", 0.9817, 0.6345, 0.6957], ["Si", 0.5967, 0.8444, 0.4564], ["Ca", 0.0569, 0.7057, 0.235], ["H", 0.8727, 0.4594, 0.2199], ["H", 0.5013, 0.7635, 0.2048], ["H", 0.2324, 0.3963, 0.2259], ["H", 0.9318, 0.1253, 0.2049], ["H", 0.109, 0.396, 0.9164], ["H", 0.7018, 0.0857, 0.8688], ["H", 0.1418, 0.9109, 0.9178], ["H", 0.3812, 0.1819, 0.8804]]}, "definitions": "The barrier for holes is the channel's valence edge less the insulator's, and that for electrons is the insulator's conduction edge less the channel's. By our own rule, the glass's valence edge passes over one filled level for every 20 anions, which in oxides usually puts it 0.2 to 0.7 eV under the highest, and with nitrogen can put it further. Its conduction edge passes over up to as many empty levels that are spread over fewer than ten atoms.", "run_times": ["r²SCAN and HSE06 on the channel in our DFT code, 2 runs (3 to 12 atoms): 24 to 45 s each on 16 vCPUs (AMD EPYC, Intel Xeon).", "melt, quench and vibrations of the glass with PET-MAD, 6 runs (110 atoms): 2,308 to 2,383 s each on 4 vCPUs (AMD EPYC).", "r²SCAN relaxation of the glass in our DFT code, 6 runs (110 atoms): 135 to 1,179 s each on 16 vCPUs (AMD EPYC, Intel Xeon).", "levels of the glass in our DFT code, once with HSE06 and twice with dielectric-dependent PBE0, 6 runs (110 atoms): 240 to 661 s each on 16 vCPUs (AMD EPYC).", "melt and quench of the film with PET-MAD, 16 runs (144 atoms): 2,120 to 3,485 s each on 4 vCPUs (AMD EPYC).", "relaxation of the sheet on the film with PET-MAD and D3, 16 runs (180 atoms): 430 to 1,348 s each on 4 vCPUs (AMD EPYC).", "r²SCAN+rVV10 relaxation of the stack in our DFT code, 16 runs (180 atoms): 93 to 253 s each on 16 vCPUs (AMD EPYC, Intel Xeon)."]}